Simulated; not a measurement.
{"formula": "RbTlBr2", "space_group": "P4/mmm", "property": "relaxed structure and formation energy", "method": {"name": "r²SCAN+rVV10", "program": "our DFT code"}, "notes": ["A learned potential took the relaxation's first steps, and DFT finished it. No distortion of lower symmetry was looked for, except any that an order of spins or orbitals brings, so the crystal may be unstable against one.", "The values with spin–orbit coupling rest on a further run, with no atom moved. All the others leave it out. In our tests on six compounds, our DFT code and VASP differed by 0.01 eV per atom on average in the coupling's effect on the formation energy.", "The hull is built from a list of measured and predicted phases of these elements, in the same method. Most of those were relaxed by a learned potential and then loosely by DFT, which in a few left the potential's cell as it was.", "Without spin–orbit coupling, which lowers free atoms of Tl, Pb, Bi and Po, the cohesive energy is too high.", "The formation energy is relative to bcc Rb, hcp Tl and solid Br₂.", "Without spin–orbit coupling, the gap in r²SCAN+rVV10 of a halide of Tl or Pb is typically about 10% too narrow.", "With spin–orbit coupling a gap in r²SCAN+rVV10 is usually too narrow, so it needn't be nearer the real one than the gap without."], "values": {"formation_energy_eV_per_atom": -1.468, "energy_above_hull_meV_per_atom": 1, "cohesive_energy_eV_per_atom": 3.01, "band_gap_eV": 2.38, "gap_is_direct": false, "least_direct_gap_eV": 3.09, "density_g_per_cm3": 5.82, "volume_Å3_per_atom": 32.07, "magnetic_order": "none", "formation_energy_with_spin_orbit_eV_per_atom": -1.424, "band_gap_with_spin_orbit_eV": 2.01, "least_direct_gap_with_spin_orbit_eV": 2.67, "dimensions_of_bonding": 3, "is_polar": false, "nearest_neighbours_Å": {"Rb–Br": 3.47, "Tl–Br": 3.47}, "neighbours": {"Rb": "8 Br at 3.47 Å, 4 Tl at 4.00 Å and 2 Rb at 4.01 Å [RbBr₈ cube]", "Tl": "8 Br at 3.47 Å, 4 Rb at 4.00 Å and 2 Tl at 4.01 Å [TlBr₈ cube]", "Br": "4 Rb at 3.47 Å and 4 Tl at 3.47 Å"}, "lowest_mixture_of_other_formulas": [{"formula": "RbBr", "space_group": "Pm-3m", "share_of_atoms": 0.5, "formation_energy_eV_per_atom": -1.985, "structure_is_from": "the Materials Project"}, {"formula": "TlBr", "space_group": "Pm-3m", "share_of_atoms": 0.5, "formation_energy_eV_per_atom": -0.954, "structure_is_from": "the Materials Project"}], "energy_above_that_mixture_meV_per_atom": 1}, "structure": {"cell": {"a": 5.658, "c": 4.007}, "sites": [["Rb", "1a", 0, 0, 0], ["Tl", "1c", 0.5, 0.5, 0], ["Br", "2e", 0, 0.5, 0.5]], "relaxed_in": "r²SCAN+rVV10", "before_relaxation": {"source": "a calculated one from the Alexandria database", "space_group": "P4/mmm", "cell": {"a": 5.807, "c": 4.111}, "sites": [["Rb", "1a", 0, 0, 0], ["Tl", "1c", 0.5, 0.5, 0], ["Br", "2e", 0, 0.5, 0.5]]}}, "notes_on_the_results": {"notes": ["Through its 8 Br, Tl shares faces with 2 Tl, edges with 4 Tl, and corners with 8 Tl. That count leaves out Rb.", "The RbBr in the mixture lies 3 meV per atom below its usual form, which is in space group Fm-3m (COD 9009737).", "Another structure of this formula, one from OQMD in space group P4/mmm too but with its atoms arranged differently, lies 17 meV per atom above the crystal.", "No moments survive from a start with parallel spins.", "The band gap is indirect, from M to Z. The least direct gap lies at Z."], "on_the_method": {"known_error": "On compounds with a large volume per atom in our tests, it missed measured formation enthalpies by 0.06 eV per atom and volumes by 1.7% on average. Its competing phases and elements may have used any of our builds. Put on one zero, their energies agreed within 0.13 meV per atom in nine of ten, but about one magnetic run in fifty ended in another state."}}, "run_times": {"relaxation_and_ground_state": ["The learned potential PET-MAD, first guess at the structure, which DFT may not use (4 atoms): 10 s on 4 vCPUs (AMD EPYC).", "Our DFT code, r²SCAN+rVV10 single point, 3 runs (4 atoms): from 2 s (48 k-points) to 5 s (72 k-points, spin-polarised) on 4 vCPUs (AMD EPYC), summing to 11 s.", "Our DFT code, r²SCAN+rVV10 relaxation (4 atoms, 72 k-points, 5 steps): 6 s on 4 vCPUs (AMD EPYC).", "Our DFT code, r²SCAN+rVV10 single point with band energies, 2 runs (4 atoms, 72 k-points): 4 s (bands at 6 k-points) and 6 s (bands at 55 k-points) on 4 vCPUs.", "Our DFT code, r²SCAN+rVV10+SOC single point with band energies (4 atoms, 48 k-points, bands at 10 k-points): 4 s on 4 vCPUs (AMD EPYC).", "Our DFT code, r²SCAN+rVV10+SOC single point with band energies (4 atoms, 48 k-points, with a search for the band edges over many further k-points): 5 s on 16 vCPUs (Intel Xeon).", "Together these used 4.1 vCPU-minutes."]}}